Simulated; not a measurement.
{"formula": "SrCa2Ga2Si2", "space_group": "Immm", "property": "orbital make-up of the electronic states", "method": {"name": "r²SCAN, with Löwdin's projections of the states", "program": "our DFT code", "known_error": "In our tests on 61 crystals, our DFT code and VASP agreed within 0.05 eV on a centre and 1 point on a share nine times in ten, but another choice of orbitals often changes a share by 10 to 60% of itself, and typically moves a centre by 0.1 eV, or by 0.3 for an early metal's d and 0.7 for a metal's p."}, "notes": ["Our DFT code projects the states on free atoms' orbitals, made orthogonal by Löwdin's method, and our own script averages over energy, so counts and shares are approximate.", "A shell's centre is the mean energy of the middle 80% of its filled states, over all its element's atoms, and its marks are the means around their 10% and 90% points. Its count includes its share of the bonds, so a formally empty shell has one too.", "Energies are from the Fermi level, and states are counted down to −17 eV. A shell may have gaps between its marks, so its centre is a mean and needn't be a level. Weight in a distant band can pull a mark far out, and the centre too.", "Densities of states are of both spins, and are converged to about 5%, except beside narrow peaks and in dips. Those at the Fermi level are averaged over about 0.1 eV, so beside a steep edge they take in its tail.", "The rest of the states lies in shells that aren't named, such as most elements' outer s, or in no orbital, as between the atoms. Most metals' empty p shells aren't projected on, so their neighbours' counts and shares take in part of that weight.", "The empty d shells of Sr and Ca are projected on for the shares, and not for the counts.", "The d shells of Sr and Ca are wide enough to take in part of the neighbours' states, so their weight at the Fermi level can be too high."], "values": {"filled_shells": {"Ga 4s": {"electrons_per_atom": 1.2, "centre_eV": -7.03, "lower_mark_eV": -9.4, "upper_mark_eV": -3.4}, "Ga 4p": {"electrons_per_atom": 2.7, "centre_eV": -2.83, "lower_mark_eV": -7.6, "upper_mark_eV": -0.6}, "Si 3p": {"electrons_per_atom": 3.7, "centre_eV": -2.17, "lower_mark_eV": -5.0, "upper_mark_eV": -0.9}}, "states_at_the_fermi_level_per_eV_per_atom": 0.23, "mean_states_per_eV_per_atom_in_ranges_from_the_fermi_level": {"−1.5 to 0 eV": 0.44, "−0.3 to 0 eV": 0.26, "0 to 0.3 eV": 0.22, "0 to 1.5 eV": 0.43}, "shares_at_the_fermi_level_percent": {"Ca 3d": 28, "Ga 4p": 22, "Sr 4d": 22, "Si 3p": 19, "Ga 4s": 3, "the rest": 5}, "states_at_the_fermi_level_per_eV_per_atom_of_its_element": {"Sr 4d": 0.37, "Ca 3d": 0.23, "Ga 4s": 0.029, "Ga 4p": 0.18, "Si 3p": 0.15}}, "structure": {"cell": {"a": 4.087, "b": 4.614, "c": 18.236}, "sites": [["Sr", "2a", 0, 0, 0], ["Ca", "4j", 0.5, 0, 0.1853], ["Ga", "4i", 0, 0, 0.4319], ["Si", "4j", 0.5, 0, 0.3564]], "relaxed_in": "r²SCAN", "starting_structure": "a calculated one, made by putting other elements into a structure from the Materials Project or the Crystallography Open Database and relaxing it with the learned potential PET-OMat"}, "ground_state": {"method": "r²SCAN", "program": "our DFT code", "energy_above_hull_meV_per_atom": 0, "magnetic_order": "none"}, "notes_on_the_results": {"notes": ["Within 1.5 eV of the Fermi level the density of states, per eV and atom and averaged over about 0.1 eV, is highest (0.69) at −1.15 eV. Within 1.5 eV of the Fermi level it is lowest (0.22) at +0.15 eV."]}, "run_times": {"this_property": ["Our DFT code, r²SCAN single point with density of states, 2 runs (7 atoms, 9×9×9 k-mesh, 17×17×17 k-mesh for the density of states): 27 to 39 s each on 16 vCPUs (AMD EPYC).", "Of these, the runs added for the analysis of the shells (methods run: r²SCAN) used 10 vCPU-minutes.", "Of these, the runs added for the analysis of the Fermi level (methods run: r²SCAN) used 7.2 vCPU-minutes.", "A calculation may also rest on runs that weren't added for it."]}}